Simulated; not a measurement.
{"formula": "Ge2Sb2Te5", "space_group": "P-3m1", "property": "vacancy", "of": {"defect": "Sb vacancy", "charge": 0}, "method": {"name": "r²SCAN+rVV10 supercell, relaxed in a fixed cell", "program": "dft", "known_error": "In 25 pure metals the vacancy's energy was 0.3 eV from the measured one on average and up to 1.1 eV off; no alloy or metallic compound was checked, and of magnetic compounds only two oxides, whose O vacancies were 0.3 and 0.9 eV too high."}, "notes": ["The values leave out spin–orbit coupling."], "caution": "The crystal's structure or ground state is in some doubt; see the notes after the results.", "structure": {"cell": {"a": 4.212, "c": 17.708}, "sites": [["Ge", "2c", 0, 0, 0.3343], ["Sb", "2d", "1/3", "2/3", 0.1138], ["Te", "1a", 0, 0, 0], ["Te", "2d", "1/3", "2/3", 0.4136], ["Te", "2d", "1/3", "2/3", 0.7877]], "relaxed_in": "r²SCAN+rVV10", "starting_structure": "a calculated one from the Materials Project"}, "values": {"formation_energy_with_its_atom_put_in_its_element_eV": null, "element_as": null, "change_of_net_moment_muB": null}, "ground_state": {"method": "r²SCAN+rVV10", "program": "dft", "energy_above_hull_meV_per_atom": 29, "magnetic_order": "none"}, "notes_on_the_results": {"notes": ["Its energy isn't settled. The electrons or holes that it frees crowd the bands of so small a supercell, which can make its energy far too high. In a supercell of 63 atoms that repeats every 11.1 Å, the calculation gave −0.09 eV for the vacancy, against rhombohedral Sb (space group R-3m). A lone vacancy's energy in this crystal may be very different, so nothing here counts as a value. A learned potential (PET-OMat) gave DFT its first guess.", "The remaining notes are on the crystal's structure and ground state.", "Another structure of this formula, one from the Materials Project in space group P-3m1 too but with its atoms arranged differently, lies 5 meV per atom below the crystal.", "The ground state's bands, in r²SCAN+rVV10, touch or overlap only slightly, and that functional can close a real gap.", "Spin–orbit coupling takes the ground state's density of states at the Fermi level from 0.06 to 0.03 per eV per atom."]}, "run_times": {"this_property": ["The learned potential PET-OMat, relaxations of a supercell with a vacancy (62 atoms, 1 defect position): 30 s on 16 vCPUs (AMD EPYC).", "r²SCAN+rVV10 relaxation in a fixed cell, 2 runs (9 k-points, 6 steps): 6.4 min (62 atoms) and 8.8 min (63 atoms) on 16 vCPUs (AMD EPYC).", "r²SCAN+rVV10 single point, 3 runs: from 12 s (9 atoms, 567 k-points) to 13 min (62 atoms, 81 k-points) on 16 vCPUs (AMD EPYC), summing to 14 min.", "r²SCAN+rVV10 single point (9 atoms, 63 k-points): 19 s on 4 vCPUs (AMD EPYC).", "r²SCAN+rVV10 single point (63 atoms, 81 k-points): 17 min on 32 vCPUs (AMD EPYC).", "Together these used 17 vCPU-hours.", "Its runs, timed or not, include those on the perfect crystal, but not any shared ones behind its element's energy."]}}